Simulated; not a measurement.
{"formula": "Cs2NpBr4F2", "space_group": "C2/m", "property": "Mössbauer parameters", "of": {"nucleus": "237Np"}, "method": {"name": "r²SCAN", "program": "dft", "known_error": "In our tests its isomer shifts missed 6 measured ones by 6 mm/s on average, of a range of 92."}, "notes": ["The parameters are for atoms at rest. They are calculated with harder PAW data than usual. Velocities are for the γ ray of 59.54 keV. They are calculated without the U, on the structure and in the magnetic order that r²SCAN+U gave. The coupling is eQVzz, for the ground level's tabulated quadrupole moment Q of +3886 mb (Stone, IAEA, INDC(NDS)-0833, 2021).", "The isomer shift is against NpAl₂, from the density at the nucleus by a straight line that is fitted to the measured shifts of 6 sites. So few sites, of which only one is in a metal, make the known error itself unsure. The one of Np(VI) was missed by 16 mm/s when it was left out of the fit. We haven't compared this nucleus's calculated couplings with measured ones.", "Spin–orbit coupling is left out, which can move the gradients at and beside Np. In our tests it moved some heavy elements' by next to nothing, and Bi's in Bi₂Se₃ by over half.", "The gradients are those of the magnetic state, whose order, uneven filling of the orbitals or slight distortion can give a site a gradient or an asymmetry that the structure's symmetry forbids.", "The remaining notes are on the crystal's structure and ground state.", "The ground state's moments on neptunium are the spins alone, without the orbital moments that spin–orbit coupling brings. The real moments on neptunium, and their order, may be quite different, or they may vanish.", "r²SCAN+U can choose the wrong magnetic order, or give one to a crystal that really has none."], "caution": "The crystal's structure or ground state is in some doubt; see the notes after the results.", "structure": {"cell": {"a": 12.498, "b": 8.105, "c": 6.175, "beta": 102.4}, "sites": [["Cs", "4i", 0.3304, 0, 0.6697], ["Np", "2a", 0, 0, 0], ["Br", "8j", 0.1004, 0.2515, 0.7988], ["F", "4i", 0.1351, 0, 0.2668]], "relaxed_in": "r²SCAN+U (U = 1 eV on Np)", "starting_structure": "a calculated one from the Alexandria database"}, "values": {"sites": {"Np": {"isomer_shift_mm_per_s": -5, "quadrupole_coupling_mm_per_s": null}}}, "ground_state": {"method": "r²SCAN+U", "program": "dft", "energy_above_hull_meV_per_atom": 30, "magnetic_order": "ferromagnetic", "kind_of_order_is_decided_in_this_method": false}, "notes_on_the_results": {"notes": ["At Np the calculation gives a quadrupole coupling eQVzz of −92.80 mm/s, from Vzz = −47.4 towards a neighbouring F and η = 0.11, with Vzz in 10²¹ V/m².", "No quadrupole coupling is given as a value, since the f shell may be partly filled, and this calculation can't be relied on for which of its orbitals are filled.", "No hyperfine field is given, since at Np it usually comes mostly from the 5f electrons' orbital moment, which needs spin–orbit coupling.", "The remaining notes are on the crystal's structure and ground state.", "The magnetic order is undecided, since the lowest states are too close to rank with confidence.", "The gap depends on the order: in r²SCAN+U and on the same k-points, another state, with opposed spins and no net moment, has a gap that is 0.18 eV wider.", "The electrons with a U may settle in several states, and this is the lowest that a search found in this cell."]}, "run_times": {"this_property": ["r²SCAN single point (9 atoms, 30 k-points, spin-polarised): 15 s on 4 vCPUs (AMD EPYC).", "r²SCAN single point (9 atoms, 126 k-points, spin-polarised): 24 s on 16 vCPUs (Intel Xeon).", "r²SCAN single point with electric field gradients (9 atoms, 126 k-points, spin-polarised, 800 eV cutoff): 65 s on 16 vCPUs (Intel Xeon).", "Together these used 25 vCPU-minutes."]}}